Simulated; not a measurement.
{"formula": "Mg3BN3", "space_group": "P6_3/mmc", "property": "point defect", "of": {"defect": "Al on Mg's site", "site": ["Mg", "2b", 0, 0, 0.25]}, "method": {"name": "r²SCAN supercell at one k-point, searched from several starting structures in PBEsol, corrected for its size, and set against HSE06's band edges", "program": "VASP 6.6.1, with our DFT code for the band edges and the permittivity, and pydefect 0.10.1 for the correction", "known_error": "Twenty donors' levels were 0.15 eV from measured ones on average, but the seven deeper than 0.1 eV were 0.4 off and the worst 1.4; formation energies were 0.5 eV off for Schottky and Frenkel pairs, nearly all in halides, and a like calculation of neutral oxygen vacancies was 0.8 eV off."}, "notes": ["Charges from +1 to −1 were calculated, in a supercell of 126 atoms whose images lie 10.6 Å apart. There, at one mean-value k-point, away from Γ, VASP relaxed nine defect structures with PBEsol, and then, with r²SCAN, the best at each charge that the defect held. A relaxation stops, often at its first step in the second functional, once it is predicted to gain under 4 meV more in the first or 8 meV in the second, and that gain is counted. One that runs out of steps may have up to 50 meV left. The size correction (after Kumagai and Oba) uses a static permittivity of 6.3 to 13.6 by axis. Of two sites it is on the one that is lowest at a charge of +1, by 0.92 eV in PBEsol. Its other charges were started only there, and on another site its levels may differ.", "The remaining notes are on the crystal's structure and ground state.", "The gap in r²SCAN is typically 20 to 30% too narrow, by our tests."], "caution": "Some of these results are doubtful; see the notes after them.", "structure": {"cell": {"a": 3.535, "c": 16.006}, "sites": [["Mg", "2b", 0, 0, 0.25], ["Mg", "4f", "1/3", "2/3", 0.1227], ["B", "2a", 0, 0, 0], ["N", "2c", "1/3", "2/3", 0.25], ["N", "4e", 0, 0, 0.0837]], "relaxed_in": "r²SCAN", "starting_structure": "a measured one from the Crystallography Open Database"}, "values": {"host_band_gap_eV": 2.53, "stable_charges": [1, 0], "transition_levels": [{"charges": "+1/0", "above_valence_band_eV": 2.46, "below_conduction_band_eV": 0.07, "kind": "shallow donor"}], "formation_energy_with_fermi_level_at_valence_band_top_eV": {"+1": -1.81, "0": 0.65, "-1": 3.78}, "formation_energy_with_fermi_level_in_mid_gap_eV": -0.54, "growth_for_these_energies": {"favours_the_defect": "most", "chemical_potentials_from_elements_at_0_K_eV": {"Al": -0.96, "Mg": 0.0}, "in_equilibrium_with": ["the phases into which the crystal would decompose, in its place", "elemental Mg", "solid BN from the Materials Project", "solid AlN from the Materials Project"]}}, "ground_state": {"method": "r²SCAN", "program": "our DFT code", "energy_above_hull_meV_per_atom": 16, "magnetic_order": "none"}, "notes_on_the_results": {"notes": ["Aligned by the mean electrostatic potential, HSE06's valence-band top lies 0.60 eV below r²SCAN's, and its conduction-band bottom 0.15 eV above r²SCAN's, whose gap is 1.78 eV with the supercell's settings. Unless it is said below, a deep level stays put while those edges move, so its depth changes by that edge's shift.", "The level (+1/0) is shallow: no deeper state of its electron was found by a search that began in PBEsol, and a hydrogen-like model with a calculated band mass of 0.35 free-electron masses binds it by roughly 0.071 eV. No negative state was found to be stable in the gap (though the crossing (+1/−1) lies only 0.26 eV inside the conduction band).", "At a charge of +1, it has 3 N at 1.87 Å, where Mg had 3 N at 2.04 Å.", "At a charge of −1 it or the atoms near it can rearrange, but the best such structure that was found misses being stable by 0.60 eV where it comes nearest: it has 4 N at 1.90 to 2.05 Å, where Mg had 3 N at 2.04 Å, and lies 0.4 Å off the site, and 2 B atoms have moved 0.7 Å off their sites.", "These energies put the crystal 16 meV per atom above its competing phases of other formulas, which is within the functional's error, so it is taken as level with them, which narrows the chemical potentials' range or fixes them.", "At a charge of −1 the extra electrons spread widely from each of the search's usual starting structures that settled in PBEsol, whose conduction band lies too low. So three distorted starting structures were relaxed again at a k-point where that band lies 0.78 eV higher. The lowest structure that kept those electrons localised was relaxed in r²SCAN at the usual k-point, and kept them there too.", "N₂ is taken as no richer than at 1000 K and 1 bar, and all else is at 0 K. With the Fermi level less than 1.81 eV above the valence-band top its energy is below zero, so it would form until it had pushed the Fermi level back.", "Only the nearest neighbours are listed, so longer bonds may be left out. HSE06 often makes so wide a gap too narrow, by a few tenths of an eV or, in the widest, by over 2 eV, so levels may lie further from one edge or both than is given, and one just inside the true gap may be missed. The edges' error also passes into the formation energies of charged states, and of those with a shallow or localised carrier.", "The remaining notes are on the crystal's structure and ground state.", "Only estimates put some other structures of this formula higher, so one may still be lower. They rest partly on a stored DFT result in our DFT code's r²SCAN+rVV10, shifted by a fit to the scale of our DFT code's r²SCAN, and partly on a structure that a learned potential relaxed, and DFT didn't."]}, "run_times": {"this_property": ["Our DFT code, r²SCAN single point (14 atoms, 98 k-points): 6 s on 4 vCPUs (AMD EPYC).", "Our DFT code, HSE06 single point (14 atoms, 98 k-points): 17 s on 16 vCPUs (AMD EPYC).", "Our DFT code, r²SCAN single point with band energies (14 atoms, 128 k-points, bands at 4 k-points): 8 s on 4 vCPUs (AMD EPYC).", "Our DFT code, r²SCAN DFPT Γ-point phonons, permittivity and Born charges with their ground state (14 atoms, 128 k-points, further k-points of its own for the field's response): 18 s on 16 vCPUs (AMD EPYC).", "pydefect, finite-size charge corrections, 9 runs: 2 to 4 s each on 4 vCPUs, summing to 27 s.", "Its runs, timed or not, include those on the perfect crystal, and any on an element, but not those behind its hull of competing phases."]}}